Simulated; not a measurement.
{"formula": "BaCaAu2Ge2", "space_group": "P-3m1", "property": "optical response and colour of a metal", "method": {"name": "r²SCAN", "program": "dft", "known_error": "In our tests on 21 metals, its reflectance near 633 nm missed the measured one by 4 percentage points in the median, but by 19 to 28 in copper, TiN and AuAl₂, and in an earlier test by 38 in VN."}, "notes": ["The spectrum is that of independent particles, without local fields or spin–orbit coupling. The free electrons' damping isn't calculated, but taken as 0.1 eV. The transitions between bands are smeared by 0.1 eV, and their lifetimes, which would smooth peaks and dips, are left out.", "A reflectance is a flat surface's at normal incidence, and the colour is that of its mirror reflection in daylight. They and ε are means over polarisations. The film is free-standing and has that mean ε, and the sunlight is AM1.5G. The sphere is far smaller than the wavelength, and a value for a range is a mean over photon energy. The dip is the lowest clear local minimum from 390 to 750 nm, and its place is only rough.", "r²SCAN puts the filled d bands of Au too high, so any transitions from them begin too low, in a true metal by some tenths of an eV.", "The lowest plasmon is taken as the first energy at which ε₁ rises through zero with an ε₂ under 2, or under 5 if that zero is sharp. The strongest peak of energy loss can lie far higher. Over 8 eV ε₁ often grazes zero, so the plasmon can be many eV wide, and another zero could have counted. Its energy hasn't been tested against measurement."], "caution": "The crystal's structure or ground state is in some doubt; see the notes after the results.", "structure": {"cell": {"a": 4.596, "c": 7.939}, "sites": [["Ba", "1a", 0, 0, 0], ["Ca", "1b", 0, 0, 0.5], ["Au", "2d", "1/3", "2/3", 0.3071], ["Ge", "2d", "1/3", "2/3", 0.7041]], "relaxed_in": "r²SCAN", "starting_structure": "a calculated one from the Alexandria database"}, "values": {"unscreened_plasma_energy_of_free_electrons_eV": 3.47, "least_unscreened_plasma_energy_over_polarisations_eV": 3.07, "polarisation_of_plasmon_and_onset": "across c", "lowest_plasmon_eV": 11.68, "interband_onset_eV": null, "reflectance_percent": {"450 nm": 52, "550 nm": 48, "633 nm": 41, "650 nm": 39}, "permittivity_at_633_nm": {"ε1": 9.8, "ε2": 13}, "dip_in_reflectance": {"wavelength_nm": 700, "reflectance_percent": 35}, "interband_ε2": {"0.5 eV": 22, "0.75 eV": 20, "1 eV": 15, "1.25 eV": 19, "1.5 eV": 14, "2 eV": 14, "3 eV": 9.8, "5 eV": 6.1}, "colour_CIELAB": {"L*": 74, "a*": -1, "b*": -5, "C*": 5}, "sunlight_absorbed_by_an_opaque_piece_percent": 52, "daylight_through_a_10_nm_film_percent": 28, "width_of_hyperbolic_range_eV": 0.0, "absorption_of_a_small_sphere_in_water_um2_per_um3": {"400 to 700 nm": 16, "700 to 1350 nm": 8.2}, "mean_interband_ε2_from_800_to_2500_nm": 18}, "ground_state": {"method": "r²SCAN", "program": "dft", "energy_above_hull_meV_per_atom": 49, "magnetic_order": "none"}, "notes_on_the_results": {"notes": ["The free electrons' plasma energy is 3.47 eV (3.7 across c and 3.1 along c). The plasmon is given for light polarised across c, where the crystal conducts best. That polarisation's ε₁ first rises through zero at 0.97 eV, but with an ε₂ of 19 that is too damped to count as a plasmon. The lowest zero that is sharp, or has little loss, is the plasmon at 11.68 eV. By axis, the lowest plasmons are: none under 8 eV (a zero at 0.97 eV is too damped) across c and 6.91 eV (a zero at 0.91 eV is too damped) along c.", "Up to 8 eV, the mean ε₂ of the transitions between bands has local peaks of 20 at 1.3 eV and 18 at 2.6 eV. For light polarised across c, the ε₂ of the transitions between bands is already over 1 at 0.3 eV, the lowest energy that is looked at, so no onset is given. A clear window, in which it stays under 1 just above the plasmon, is looked for only where the plasmon lies under 5 eV.", "At 633 nm, depending on the polarisation, it reflects 43% across c and 37% along c, a contrast of 6 points.", "Between 0.5 and 5 eV, a small sphere of it in water absorbs with its most prominent peak at 1.64 eV, where its cross-section for each volume is 14 μm² per μm³ and ε is −0.84 + 9.5i for the polarisation that absorbs most. By 5 eV that cross-section has risen further, to 65. The sphere's plasmon needs ε₁ near −3.5 and a small ε₂.", "From 3.36 eV to 4.44 eV, ε₁ is negative for one polarisation and positive for another, and that is the widest of several such stretches. But to count as hyperbolic it has to be larger in size than ε₂ in both, and no such range is 0.05 eV wide. Within that stretch it comes nearest at 4.11 eV, where ε is 1.6 + 8.7i across c and −1.1 + 5.8i along c.", "The remaining notes are on the crystal's structure and ground state.", "Started from a learned potential's guess instead, DFT relaxes the crystal into another form, with space group P-3m1 and 24.86 Å³ per atom, which is 7 meV per atom lower, and which the energy above the hull doesn't count."]}, "run_times": {"this_property": ["r²SCAN single point with independent-particle optics (6 atoms, 450 k-points, 95 bands, k·p interpolation between the k-points): 60 s on 4 vCPUs (AMD EPYC)."]}}